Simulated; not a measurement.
{"formula": "Cu2CdGeS4", "space_group": "Pmn2_1", "property": "spontaneous polarisation and its reversal", "method": {"name": "r²SCAN, by the Berry phase along a path from a relaxed non-polar structure, at 0 K", "program": "The DFT code, with our own scripts for that structure, the path, the branch and the barrier", "known_error": "No measurement tests this route's polarisation, but those of 22 ferroelectric phases were typically 28% from the measured ones in our tests."}, "notes": ["The polarisation by this route is the change from the reference, a non-polar structure halfway to the reversed crystal, on the one branch that the Berry phase follows over 7 points of a path from there to the crystal, which are interpolated and not relaxed. It is the charge that this route carries, and one that moves other atoms, or turns whole molecules, can give another size or the opposite sign.", "The reference was relaxed with its symmetry held, and is given with its own axes, origin and order of sites.", "The shifts of the crystal's sites run from the reference to the crystal, and are measured from the mean of the S atoms.", "The reference is the top of the path. Another route could be easier.", "The ideal field comes from the path's steepest slope of the energy against the polarisation, with the whole crystal turning over at once. Real crystals switch at far lower fields, by moving the walls between domains, if they don't break down first.", "References were sought only in the crystal's primitive cell. An antipolar order that needs a larger cell wasn't tried, and could lie far lower, even below the crystal.", "The remaining notes are on the crystal's structure and ground state.", "r²SCAN puts Cu's and Ag's filled d levels too high, so such a compound's gap is typically 0.6 to 1.1 eV too narrow, and can close."], "caution": "Some of these results are doubtful; see the notes after them.", "values": {"spontaneous_polarisation_μC_per_cm2": null, "switching_barrier_upper_bound_meV_per_atom": 210, "polar_well_depth_upper_bound_meV_per_atom": 202, "ideal_switching_field_upper_bound_MV_per_cm": 44.7, "polarisation_by_this_route_μC_per_cm2": 64.0, "its_components_along_the_axes_μC_per_cm2": {"c": 64.0}, "quanta_between_branches_μC_per_cm2": {"c": 31.8}, "shifts_along_the_polarisation_Å": {"Cu": 0.82, "Cd": 0.81, "Ge": 0.79, "S1": 0.2, "S2": -0.11, "S3": -0.05}, "reference_band_gap_eV": 0.28, "reference_energy_above_the_crystal_meV_per_atom": 210, "reference_structure": {"space_group": "Pmmn", "origin_choice": 2, "cell": {"a": 5.932, "b": 7.997, "c": 6.828}, "sites": [["Cu", "4e", 0.25, 0.5119, 0.1841], ["Cd", "2a", 0.25, 0.25, 0.6583], ["Ge", "2b", 0.25, 0.75, 0.6834], ["S", "2a", 0.25, 0.25, 0.2997], ["S", "2b", 0.25, 0.75, 0.352], ["S", "4e", 0.25, 0.5178, 0.857]]}}, "structure": {"cell": {"a": 7.698, "b": 6.536, "c": 6.294}, "sites": [["Cu", "4b", 0.2492, 0.172, 0], ["Cd", "2a", 0, 0.3423, 0.4983], ["Ge", "2a", 0, 0.6776, 0.9958], ["S", "2a", 0, 0.3451, 0.9027], ["S", "2a", 0, 0.7047, 0.3523], ["S", "4b", 0.2304, 0.8449, 0.8629]], "relaxed_in": "r²SCAN", "starting_structure": "a measured one from the Crystallography Open Database"}, "ground_state": {"method": "r²SCAN", "program": "dft", "energy_above_hull_meV_per_atom": 0, "magnetic_order": "none"}, "notes_on_the_results": {"notes": ["The polarisation is given as this route's and not as the crystal's, since the route breaks covalent bonds of Ge and S, and so doesn't show that a field could reverse the crystal.", "The path has a gap at every point that was calculated.", "Another reference, in space group P2_1/m, lies 202 meV per atom above the crystal, so the polar well is at most that deep. Its unrelaxed path's barrier is 323 meV per atom. By that route the polarisation would be 0.3 μC/cm², since other atoms end in other places, and so more or less charge is carried across the crystal.", "References in which each separate covalent group keeps its own atoms were tried too."]}, "run_times": {"this_property": ["r²SCAN relaxation, 2 runs (16 atoms): 26 s (120 k-points, 2 steps) and 2.2 min (72 k-points, 14 steps) on 16 vCPUs (AMD EPYC).", "r²SCAN relaxation, 2 runs (16 atoms): 67 s (60 k-points, 2 steps) and 31 min (72 k-points, 29 steps) on 4 vCPUs (Intel Xeon).", "r²SCAN single point (16 atoms, 126 k-points): 2.1 min on 4 vCPUs (Intel Xeon).", "r²SCAN single point with band energies, 3 runs (16 atoms, 72 k-points): from 15 s (bands at 11 k-points) to 2.8 min (bands at 148 k-points) on 4 vCPUs, summing to 3.7 min.", "r²SCAN single point with band energies (16 atoms, 72 k-points, bands at 103 k-points): 23 s on 16 vCPUs (AMD EPYC).", "r²SCAN single point with Berry-phase polarisation, 18 runs (16 atoms): from 47 s (100 k-points) to 3.9 min (5×5×5 k-mesh) on 4 vCPUs, summing to 42 min.", "Together these used 6.1 vCPU-hours."]}}